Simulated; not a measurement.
{"formula": "Pu2Zn17", "space_group": "R-3m", "property": "relaxed structure and formation energy", "method": {"name": "r²SCAN", "program": "dft", "known_error": "On compounds of Pa to Cm in our tests, with or without rVV10, it missed over 50 measured formation enthalpies by 0.07 to 0.08 eV per atom and 147 volumes by 2.2% on average."}, "notes": ["A learned potential took the relaxation's first steps, and DFT finished it. No distortion of lower symmetry was looked for, except any that an order of spins or orbitals brings, so the crystal may be unstable against one.", "The values with spin–orbit coupling rest on a further run, with no atom moved and the spins started along c. All the others leave it out. With Pa to Cm we haven't tested the coupling's effect on the formation energy against measurement, and it can differ much between functionals and between programs.", "The hull is built from a list of measured and predicted phases of these elements, in the same method. Most of those were relaxed by a learned potential and then loosely by DFT, which in a few left the potential's cell as it was.", "In our tests the cohesive energies of Th to Cm missed by up to 1 eV per atom.", "The density takes Pu's mass number as 244.", "The states at the Fermi level are averaged over about 0.1 eV.", "A label such as Zn1 counts that element's sites, in the structure's order.", "A partly filled 5f shell has several states in r²SCAN, and a calculation can end in one that is up to 0.1 eV per atom above the lowest, with another gap and another ranking of the magnetic orders. In our tests, r²SCAN's volumes for metals with moments on plutonium ran from 6% too small to 10% too large.", "The moments on plutonium are the spins alone, without the orbital moment, which opposes the spin and is usually as large or larger. The real moments on plutonium, and their order, may be quite different, and in many such metals they vanish. With five 5f electrons plutonium's real moment is about 1 μB at most, and with six it is zero, so a larger spin here doesn't mean a larger real moment.", "Plutonium has no stable isotope, so this crystal is radioactive.", "DFT can miss strong correlation in the 5f bands of plutonium, so the real states at the Fermi level may be quite different.", "r²SCAN can give a metal moments that are too large, or that the real one lacks, and can choose the wrong order."], "values": {"formation_energy_eV_per_atom": -0.224, "energy_above_hull_meV_per_atom": 0, "cohesive_energy_eV_per_atom": 1.88, "band_gap_eV": 0.0, "states_at_fermi_level_per_eV_per_atom": 0.39, "unenhanced_sommerfeld_coefficient_mJ_per_K2_per_mol_of_atoms": 0.92, "density_g_per_cm3": 8.9, "volume_Å3_per_atom": 15.7, "magnetic_order": "antiferromagnetic", "kind_of_order_is_decided_in_this_method": true, "net_moment_μB_per_formula_unit": 0.0, "formation_energy_with_spin_orbit_eV_per_atom": -0.219, "band_gap_with_spin_orbit_eV": 0.0, "states_at_fermi_level_with_spin_orbit_per_eV_per_atom": 0.41, "dimensions_of_bonding": 3, "is_polar": false, "nearest_neighbours_Å": {"Zn–Zn": 2.54, "Pu–Zn": 3.09}, "neighbours": {"Pu": "19 Zn at 3.09 to 3.41 Å", "Zn1": "13 Zn at 2.60 to 2.92 Å and 1 Pu at 3.09 Å", "Zn2": "10 Zn (4 at 2.56, 4 at 2.60 and 2 at 2.71 Å) and 2 Pu at 3.40 Å [icosahedron]", "Zn3": "10 Zn at 2.56 to 2.92 Å and 2 Pu at 3.16 Å [distorted icosahedron]", "Zn4": "9 Zn at 2.54 to 2.82 Å and 3 Pu (1 at 3.18, 1 at 3.33 and 1 at 3.41 Å) [distorted icosahedron]"}, "lowest_mixture_of_other_formulas": [{"formula": "Pu3Zn22", "space_group": "I4_1/amd", "share_of_atoms": 0.598, "formation_energy_eV_per_atom": -0.232, "structure_is_from": "the Materials Project"}, {"formula": "PuZn11", "space_group": "I4_1/amd", "share_of_atoms": 0.402, "formation_energy_eV_per_atom": -0.202, "structure_is_by_analogy": true}], "energy_above_that_mixture_meV_per_atom": -4}, "structure": {"cell": {"a": 8.901, "c": 13.045}, "sites": [["Pu", "6c", 0, 0, 0.337], ["Zn", "6c", 0, 0, 0.0998], ["Zn", "9d", 0.5, 0, 0.5], ["Zn", "18f", 0.2941, 0, 0], ["Zn", "18h", 0.1632, 0.8368, 0.4865]], "relaxed_in": "r²SCAN", "before_relaxation": {"source": "a calculated one from the Materials Project", "space_group": "R-3m", "cell": {"a": 8.899, "c": 13.059}, "sites": [["Pu", "6c", 0, 0, 0.3365], ["Zn", "6c", 0, 0, 0.0996], ["Zn", "9d", 0.5, 0, 0.5], ["Zn", "18f", 0.2939, 0, 0], ["Zn", "18h", 0.1634, 0.8366, 0.4865]]}}, "notes_on_the_results": {"notes": ["The formation energy is relative to distorted δ-Pu (not its usual form, antiferromagnetic in r²SCAN, unlike the real metal) and hcp Zn.", "Another structure of this formula, one from the Materials Project in space group P6_3/mmc, lies 5 meV per atom above the crystal, which counts as a tie, and has nearly the same volume.", "The relaxed crystal is itself among the listed phases, one from the Materials Project, and the Materials Project or the COD lists a sample in its space group."]}, "run_times": {"relaxation_and_ground_state": ["r²SCAN single point (19 atoms, 32 k-points, spin-polarised): 58 s on 4 vCPUs (AMD EPYC).", "r²SCAN single point, 18 runs (spin-polarised): from 32 s (19 atoms, 6×6×6 k-mesh, light settings) to 18 min (38 atoms, 144 k-points) on 16 vCPUs (AMD EPYC), summing to 63 min.", "r²SCAN relaxation, 3 runs (spin-polarised): from 2.6 min (19 atoms, 175 k-points, 6 steps) to 7.7 min (38 atoms, 144 k-points, 4 steps) on 16 vCPUs (AMD EPYC), summing to 15 min.", "r²SCAN single point with band energies (38 atoms, 144 k-points, bands at 133 k-points, spin-polarised): 9.2 min on 16 vCPUs (AMD EPYC).", "r²SCAN single point with density of states (38 atoms, 36 k-points, 288-point k-mesh for the density of states, spin-polarised): 96 s on 16 vCPUs (AMD EPYC).", "r²SCAN+SOC single point with density of states (38 atoms, 36 k-points, 288-point k-mesh for the density of states): 64 min on 16 vCPUs (AMD EPYC).", "Together these used 41 vCPU-hours."]}}